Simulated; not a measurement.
{"formula": "Sr3ZnIn2", "space_group": "Cmmm", "property": "relaxed structure and formation energy", "method": {"name": "r²SCAN", "program": "dft", "known_error": "On alloys and other crystals with few anions or none in our tests, it missed measured formation enthalpies by 0.05 eV per atom and volumes by 1.5% on average. Its competing phases and elements may have used any of our builds. Put on one zero, their energies agreed within 0.13 meV per atom in nine of ten, but about one magnetic run in fifty ended in another state."}, "notes": ["A learned potential took the relaxation's first steps, and DFT finished it. No distortion of lower symmetry was looked for, except any that an order of spins or orbitals brings, so the crystal may be unstable against one.", "The hull is built from a list of measured and predicted phases of these elements, in the same method. Most of those were relaxed by a learned potential and then loosely by DFT, which in a few left the potential's cell as it was.", "The states at the Fermi level are averaged over about 0.1 eV.", "A label such as Sr1 counts that element's sites, in the structure's order.", "The formation energy is relative to fcc Sr (ferromagnetic in r²SCAN, unlike the real metal; the moments lower that metal by about 8 meV per Sr atom), hcp Zn and tetragonal In.", "Our list of phases has no other structure of this formula, so none was compared."], "structure": {"cell": {"a": 5.682, "b": 17.04, "c": 3.986}, "sites": [["Sr", "2a", 0, 0, 0], ["Sr", "4i", 0, 0.3399, 0], ["Zn", "2c", 0.5, 0, 0.5], ["In", "4j", 0, 0.1721, 0.5]], "relaxed_in": "r²SCAN", "before_relaxation": {"source": "a calculated one from the Alexandria database", "space_group": "Cmmm", "cell": {"a": 5.667, "b": 17.034, "c": 4.058}, "sites": [["Sr", "2a", 0, 0, 0], ["Sr", "4i", 0, 0.3401, 0], ["Zn", "2c", 0.5, 0, 0.5], ["In", "4j", 0, 0.1728, 0.5]]}}, "values": {"formation_energy_eV_per_atom": -0.413, "energy_above_hull_meV_per_atom": 38, "cohesive_energy_eV_per_atom": 2.36, "band_gap_eV": 0.0, "states_at_fermi_level_per_eV_per_atom": 0.58, "unenhanced_sommerfeld_coefficient_mJ_per_K2_per_mol_of_atoms": 1.36, "density_g_per_cm3": 4.8, "volume_Å3_per_atom": 32.16, "magnetic_order": "none", "dimensions_of_bonding": 3, "is_polar": false, "nearest_neighbours_Å": {"Sr–Zn": 3.38, "Sr–In": 3.48}, "neighbours": {"Sr1": "4 Zn at 3.47 Å, 4 In at 3.55 Å and 6 Sr (4 at 3.94 and 2 at 3.99 Å)", "Sr2": "2 Zn at 3.38 Å, 6 In (4 at 3.48 and 2 at 3.49 Å) and 4 Sr (2 at 3.94 and 2 at 3.99 Å)", "Zn": "8 Sr (4 at 3.38 and 4 at 3.47 Å)", "In": "8 Sr (4 at 3.48, 2 at 3.49 and 2 at 3.55 Å)"}, "shortest_distances_of_other_pairs_Å": {"In–In": 3.89, "Zn–Zn": 3.99}, "lowest_mixture_of_other_formulas": [{"formula": "Sr3In2", "space_group": "C2/c", "share_of_atoms": 0.417, "formation_energy_eV_per_atom": -0.484, "structure_is_by_analogy": true}, {"formula": "SrIn", "space_group": "Fdd2", "share_of_atoms": 0.333, "formation_energy_eV_per_atom": -0.564, "structure_is_from": "the Materials Project"}, {"formula": "SrZn2", "space_group": "Imma", "share_of_atoms": 0.25, "formation_energy_eV_per_atom": -0.246, "structure_is_from": "the Materials Project"}], "energy_above_that_mixture_meV_per_atom": 38}, "notes_on_the_results": {"notes": ["The relaxed crystal is itself among the listed phases, one from Alexandria.", "No moments survive from a start with parallel spins."]}, "run_times": {"relaxation_and_ground_state": ["The learned potential PET-MAD, first guess at the structure, which DFT may not use (6 atoms): 14 s on 4 vCPUs (AMD EPYC).", "r²SCAN single point, 4 runs (6 atoms): from 10 s (200 k-points, light settings) to 19 s (432 k-points) on 4 vCPUs (AMD EPYC), summing to 62 s.", "r²SCAN relaxation, 2 runs (6 atoms): 10 s (224 k-points, 4 steps) and 13 s (432 k-points, 5 steps) on 16 vCPUs (AMD EPYC).", "r²SCAN single point with band energies (6 atoms, 240 k-points, bands at 202 k-points): 8 s on 16 vCPUs (AMD EPYC).", "Together these used 13 vCPU-minutes."]}}